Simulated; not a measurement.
{"material": "amorphous Sb₃₃Ge₃₁Te₃₆", "nominal_atomic_percent": {"Ge": 31.0, "Sb": 33.0, "Te": 36.0}, "how_its_cells_were_made": "A learned potential (a NEP) cooled 6 melts of about 100 atoms (starting temperature 1200 K) at 0.7 to 2.1 K/ps, under 0.3 GPa, and another, PET-MAD, annealed them. VASP, in r²SCAN+rVV10 without spin, then relaxed each glass's atoms and volume at 0 K. The melts were cooled under a load, which was chosen to bring six trial glasses near their measured densities. So fast a quench leaves more disorder than a real glass has, and the composition may really crystallise or unmix.", "cells": 6, "density": {"method": "The volume that VASP's r²SCAN+rVV10 gave after the learned potential's quench.", "known_error": "It was about 4% under the measured density in 32 chalcogenide glasses and films.", "g_per_cm3": 5.75}, "thermal_conductivity": {"method": "Calculated by the harmonic theory of Allen and Feldman, in r²SCAN+rVV10 without spin, by our plane-wave PAW DFT code. That relaxed each cell's atoms again at its volume, to 0.003 eV/Å, and found its force constants by perturbation theory, at 300 eV and Γ. They were interpolated to 4×4×4 wavevectors. The long-ranged forces of the Born charges are left out in every cell, where the filled and empty levels at that k-point, which may be a defect's, lie within 0.5 eV, and the levels there are smeared by 0.05 eV. A mode's diffusivity sums its couplings to the others by the heat flux, and we gave that sum's delta function a Gaussian's standard deviation of 0.3 to 0.33 meV, which is four spacings of the lower half of the modes. The modes have Bose–Einstein statistics, and the structure is frozen at every temperature. Anharmonicity, the long free paths of sound waves, any electrons' heat and a film's interfaces are left out.", "known_error": "It usually reads low, and it failed its check on changes. For about 35 chalcogenide glasses and films at room temperature, it gave a median of about 0.75 of the measured value, and 0.6 to 1.15 for eight in ten. Most bulk selenides read about 0.7, as did Ge₂Sb₂Te₅, the best-measured film, while one laboratory's films and two Te-rich glasses mostly read high. It followed the changes among bulk Ge–Ga–Se glasses, but among like tellurides it did worse than assuming none. Other temperatures are unchecked, and many such glasses soften or crystallise below 600 K.", "numerical_tests": "In tests on about ten chalcogenide cells, another k-point moved the value at 300 K by up to 4%, and the recommended 500 eV by about 1% at most. Leaving out the Born charges' forces lowered it by 2 to 6%. VASP's force constants, with our own sum, gave 7% more in one cell. Twice the atoms moved GeSe₂'s by −1 ± 3%.", "cautions": ["Some of these results are doubtful; see the notes after them."], "at_300_k_w_per_m_k": 0.163, "its_standard_error_over_the_cells": 0.006, "by_cell_at_300_k_w_per_m_k": {"1": 0.164, "2": 0.146, "3": 0.189, "4": 0.153, "5": 0.156, "6": 0.168}, "thermal_diffusivity_at_300_k_mm2_per_s": 0.127, "by_temperature_w_per_m_k": {"100 K": 0.152, "150 K": 0.158, "200 K": 0.161, "250 K": 0.162, "300 K": 0.163, "400 K": 0.163, "500 K": 0.164, "600 K": 0.164}, "notes_on_the_results": {"cautions": ["In cells 3 and 6, some interpolated modes away from Γ are imaginary, and are left out."]}}, "minimum_thermal_conductivity": {"method": "Cahill and Pohl's formula, for comparison, with the speeds of sound from Voigt's averages of VASP's r²SCAN+rVV10 elastic constants. For those a learned potential proposed how the ions follow a strain.", "known_error": "It reads high. For about 35 chalcogenides, the value at 300 K was a median 1.3 times the measured one, and 1.1 to 2.1 for eight in ten. Such cells' Young's moduli average about 14% under the measured ones, so the speeds are probably a little low.", "longitudinal_and_transverse_speeds_km_per_s": [2.62, 1.45], "at_300_k_w_per_m_k": 0.3, "at_high_temperature_w_per_m_k": 0.31}, "thermodynamics": {"method": "Our harmonic sums over the same r²SCAN+rVV10 modes of our DFT code, at constant volume.", "known_error": "They weren't checked against measurements. They leave out anharmonicity, expansion, the glass transition and the configurational entropy.", "heat_capacity_j_per_g_k": {"100 K": 0.181, "150 K": 0.204, "200 K": 0.214, "250 K": 0.22, "300 K": 0.222, "400 K": 0.225, "500 K": 0.227, "600 K": 0.228}, "vibrational_entropy_at_300_k_j_per_k_and_mole_of_atoms": 45.9, "zero_point_energy_mev_per_atom": 20.8}, "vibrations": {"method": "Our sums over the same harmonic r²SCAN+rVV10 modes and Allen–Feldman diffusivities of our DFT code, with the cells pooled. A participation ratio is 1 where all atoms share a mode's energy equally.", "known_error": "They weren't checked against measurements. In four cells of various glasses, VASP's wavenumbers agreed within about 5 cm⁻¹ (root mean square). So small a cell describes the lowest band poorly, and overstates a localised mode's participation ratio.", "columns": ["per cent of the modes", "their mean diffusivity in mm²/s", "per cent of the conductivity at 300 K", "their mean participation ratio at Γ"], "by_wavenumber_per_cm": {"0 to 20": [2.2, 0.608, 10.7, 0.31], "20 to 40": [9.9, 0.307, 24.6, 0.45], "40 to 60": [15.3, 0.222, 27.4, 0.48], "60 to 80": [15.0, 0.161, 19.5, 0.47], "80 to 100": [9.2, 0.096, 7.1, 0.33], "100 to 120": [5.9, 0.055, 2.6, 0.21], "120 to 140": [7.1, 0.047, 2.7, 0.21], "140 to 160": [9.8, 0.035, 2.7, 0.19], "160 to 180": [7.7, 0.023, 1.4, 0.15], "180 to 200": [5.5, 0.015, 0.6, 0.09], "200 to 220": [6.3, 0.014, 0.6, 0.08], "220 to 240": [3.0, 0.006, 0.1, 0.06], "240 to 260": [2.1, 0.003, 0.0, 0.04], "260 to 280": [1.1, 0.001, 0.0, 0.04]}}, "notes_on_the_results": {"remarks": ["1 of the 6 melts showed Bragg peaks at first, and ended amorphous only when cooled again, faster."]}, "run_times": ["r²SCAN+rVV10 relaxation, perturbation theory and Allen–Feldman sums in our DFT code, 6 runs (97 to 103 atoms): 950 to 3,471 s each on 16 vCPUs (AMD EPYC)."]}